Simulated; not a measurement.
{"series": "water at one passivated site (at H127, a dangling bond on Si, backed by three O) in a stack of SiO₂ on strained Si₀.₇₅Ge₀.₂₅(110), by the passivant", "what_changes": "the passivant", "about": "These values are gathered from the members' own records, and the series may have further members that aren't given here. A pair of members is compared in the methods that have both. The methods disagree on it if two put it in opposite orders, each by more than any stated margin, and it's otherwise too close to tell if one is within that margin. Signs are counted likewise. A percentage is null where the mean size is within the margin. Agreement between methods doesn't show that they're right.", "quantities": [{"quantity": "the barrier from the start, in eV", "methods_and_checks": [{"for": ["Cl", "F"], "about": "Plane-wave PAW DFT, with waves that fade out about a cutoff of 510 eV and end at 561, the one k-point (¼, ¼, ¼) and 0.01 eV of Gaussian smearing. A learned potential proposed each route, and r²SCAN and HSE06 each relaxed its ends and its elastic band, unless a member's note says otherwise. The other hybrids are single points on HSE06's path, and the other functionals on r²SCAN's. Each member has its own lowest route, so the partner atoms can differ, as well as what the series changes. A route has a start and an end. Each is this route's own local minimum, with the reactants or the products side by side, and their lowest form can lie well under it. A site alone was relaxed once from the clean stack's structure, with no search for lower forms. Against 10 measured activation energies of H₂'s reaction with dangling bonds and of the H's loss, with zero-point terms, HSE06 was 0.35 eV off on average (16% of their size). That missed our marks, but beat predicting no change between like cases. The others' mean misses were: HISS 0.36 eV (17%), r²SCAN 0.39 eV (18%). At the Si and Ge of a channel, its barriers counted from H₂ in the gas were on average 0.33 eV too low (21%), and its energies to free an H atom 0.48 eV too high (18%). Some of the measured barriers count from H₂ dissolved in the oxide, which could move that first error by 0.1 eV (6%) either way. Those are all in Si, SiGe, SiC or SiO₂, and no other material's, passivant's or step's energy was checked."}, {"for": ["H"], "about": "Plane-wave PAW DFT, with waves that fade out about a cutoff of 510 eV and end at 561, the one k-point (¼, ¼, ¼) and 0.01 eV of Gaussian smearing. A learned potential proposed each route, and r²SCAN and HSE06 each relaxed its ends and its elastic band, unless a member's note says otherwise. The other hybrids are single points on HSE06's path, and the other functionals on r²SCAN's. Each member has its own lowest route, so the partner atoms can differ, as well as what the series changes. A route has a start and an end. Each is this route's own local minimum, with the reactants or the products side by side, and their lowest form can lie well under it. Against 10 measured activation energies of H₂'s reaction with dangling bonds and of the H's loss, with zero-point terms, HSE06 was 0.35 eV off on average (16% of their size). That missed our marks, but beat predicting no change between like cases. The others' mean misses were: HISS 0.36 eV (17%), r²SCAN 0.39 eV (18%). At the Si and Ge of a channel, its barriers counted from H₂ in the gas were on average 0.33 eV too low (21%), and its energies to free an H atom 0.48 eV too high (18%). Some of the measured barriers count from H₂ dissolved in the oxide, which could move that first error by 0.1 eV (6%) either way. Those are all in Si, SiGe, SiC or SiO₂, and no other material's, passivant's or step's energy was checked."}], "members": [{"member": "Cl", "note": "In HSE06 and r²SCAN the program warned that an end may lie above its minimum, which would make the barrier from it too low. In HSE06 the path dips at least 0.16 eV under its start on that side of the top, so the barrier from that dip is higher.", "HSE06": 1.02, "HISS": 1.01, "r²SCAN": 1.01, "r²SCAN+rVV10": 0.99, "RPBE": 1.21}, {"member": "F", "HSE06": 1.26, "HISS": 1.39, "r²SCAN": 1.29, "r²SCAN+rVV10": 1.29, "RPBE": 1.22}, {"member": "H", "note": "In HSE06 and r²SCAN an atom over 5 Å away moves by over 0.4 Å between the ends, so the energies may include a change in the stack itself.", "HSE06": 0.89, "HISS": 1.02, "r²SCAN": 0.88, "r²SCAN+rVV10": 0.87, "RPBE": 0.78}], "agreement": {"margin": 0.05, "all methods": {"on_each_member's_sign": {"agree": 3, "disagree": 0}, "on_each_pair's_order": {"agree": 1, "disagree": 0, "too_close_to_tell": 2}}, "HISS against HSE06": {"on_each_member's_sign": {"agree": 3, "disagree": 0}, "on_each_pair's_order": {"agree": 2, "disagree": 0, "too_close_to_tell": 1}, "mean_difference": 0.0833, "mean_absolute_difference_as_percent_of_the_mean_size": 8.5, "mean_absolute_difference_in_changes_between_members_as_percent_of_their_mean_size": 37.8}, "r²SCAN against HSE06": {"on_each_member's_sign": {"agree": 3, "disagree": 0}, "on_each_pair's_order": {"agree": 3, "disagree": 0}, "mean_difference": 0.00333, "mean_absolute_difference_as_percent_of_the_mean_size": 1.6, "mean_absolute_difference_in_changes_between_members_as_percent_of_their_mean_size": 10.8}, "r²SCAN+rVV10 against HSE06": {"on_each_member's_sign": {"agree": 3, "disagree": 0}, "on_each_pair's_order": {"agree": 3, "disagree": 0}, "mean_difference": -0.00667, "mean_absolute_difference_as_percent_of_the_mean_size": 2.5, "mean_absolute_difference_in_changes_between_members_as_percent_of_their_mean_size": 16.2}, "RPBE against HSE06": {"on_each_member's_sign": {"agree": 3, "disagree": 0}, "on_each_pair's_order": {"agree": 2, "disagree": 0, "too_close_to_tell": 1}, "mean_difference": 0.0133, "mean_absolute_difference_as_percent_of_the_mean_size": 10.7, "mean_absolute_difference_in_changes_between_members_as_percent_of_their_mean_size": 81.1}}}, {"quantity": "the reverse barrier, in eV", "methods_and_checks": [{"for": ["Cl", "F"], "about": "Plane-wave PAW DFT, with waves that fade out about a cutoff of 510 eV and end at 561, the one k-point (¼, ¼, ¼) and 0.01 eV of Gaussian smearing. A learned potential proposed each route, and r²SCAN and HSE06 each relaxed its ends and its elastic band, unless a member's note says otherwise. The other hybrids are single points on HSE06's path, and the other functionals on r²SCAN's. Each member has its own lowest route, so the partner atoms can differ, as well as what the series changes. A route has a start and an end. Each is this route's own local minimum, with the reactants or the products side by side, and their lowest form can lie well under it. A site alone was relaxed once from the clean stack's structure, with no search for lower forms. Against 10 measured activation energies of H₂'s reaction with dangling bonds and of the H's loss, with zero-point terms, HSE06 was 0.35 eV off on average (16% of their size). That missed our marks, but beat predicting no change between like cases. The others' mean misses were: HISS 0.36 eV (17%), r²SCAN 0.39 eV (18%). At the Si and Ge of a channel, its barriers counted from H₂ in the gas were on average 0.33 eV too low (21%), and its energies to free an H atom 0.48 eV too high (18%). Some of the measured barriers count from H₂ dissolved in the oxide, which could move that first error by 0.1 eV (6%) either way. Those are all in Si, SiGe, SiC or SiO₂, and no other material's, passivant's or step's energy was checked."}, {"for": ["H"], "about": "Plane-wave PAW DFT, with waves that fade out about a cutoff of 510 eV and end at 561, the one k-point (¼, ¼, ¼) and 0.01 eV of Gaussian smearing. A learned potential proposed each route, and r²SCAN and HSE06 each relaxed its ends and its elastic band, unless a member's note says otherwise. The other hybrids are single points on HSE06's path, and the other functionals on r²SCAN's. Each member has its own lowest route, so the partner atoms can differ, as well as what the series changes. A route has a start and an end. Each is this route's own local minimum, with the reactants or the products side by side, and their lowest form can lie well under it. Against 10 measured activation energies of H₂'s reaction with dangling bonds and of the H's loss, with zero-point terms, HSE06 was 0.35 eV off on average (16% of their size). That missed our marks, but beat predicting no change between like cases. The others' mean misses were: HISS 0.36 eV (17%), r²SCAN 0.39 eV (18%). At the Si and Ge of a channel, its barriers counted from H₂ in the gas were on average 0.33 eV too low (21%), and its energies to free an H atom 0.48 eV too high (18%). Some of the measured barriers count from H₂ dissolved in the oxide, which could move that first error by 0.1 eV (6%) either way. Those are all in Si, SiGe, SiC or SiO₂, and no other material's, passivant's or step's energy was checked."}], "members": [{"member": "Cl", "note": "In HSE06 and r²SCAN the program warned that an end may lie above its minimum, which would make the barrier from it too low. In HSE06 the path dips at least 0.16 eV under its start on that side of the top, so the barrier from that dip is higher.", "HSE06": 0.49, "HISS": 0.57, "r²SCAN": 0.53, "r²SCAN+rVV10": 0.52, "RPBE": 0.46}, {"member": "F", "HSE06": 0.76, "HISS": 0.84, "r²SCAN": 0.74, "r²SCAN+rVV10": 0.75, "RPBE": 0.71}, {"member": "H", "note": "In HSE06 and r²SCAN an atom over 5 Å away moves by over 0.4 Å between the ends, so the energies may include a change in the stack itself.", "HSE06": 2.09, "HISS": 2.29, "r²SCAN": 2.12, "r²SCAN+rVV10": 2.1, "RPBE": 1.96}], "agreement": {"margin": 0.05, "all methods": {"on_each_member's_sign": {"agree": 3, "disagree": 0}, "on_each_pair's_order": {"agree": 3, "disagree": 0}}, "HISS against HSE06": {"on_each_member's_sign": {"agree": 3, "disagree": 0}, "on_each_pair's_order": {"agree": 3, "disagree": 0}, "mean_difference": 0.12, "mean_absolute_difference_as_percent_of_the_mean_size": 10.8, "mean_absolute_difference_in_changes_between_members_as_percent_of_their_mean_size": 7.5}, "r²SCAN against HSE06": {"on_each_member's_sign": {"agree": 3, "disagree": 0}, "on_each_pair's_order": {"agree": 3, "disagree": 0}, "mean_difference": 0.0167, "mean_absolute_difference_as_percent_of_the_mean_size": 2.7, "mean_absolute_difference_in_changes_between_members_as_percent_of_their_mean_size": 3.8}, "r²SCAN+rVV10 against HSE06": {"on_each_member's_sign": {"agree": 3, "disagree": 0}, "on_each_pair's_order": {"agree": 3, "disagree": 0}, "mean_difference": 0.01, "mean_absolute_difference_as_percent_of_the_mean_size": 1.5, "mean_absolute_difference_in_changes_between_members_as_percent_of_their_mean_size": 2.5}, "RPBE against HSE06": {"on_each_member's_sign": {"agree": 3, "disagree": 0}, "on_each_pair's_order": {"agree": 3, "disagree": 0}, "mean_difference": -0.07, "mean_absolute_difference_as_percent_of_the_mean_size": 6.3, "mean_absolute_difference_in_changes_between_members_as_percent_of_their_mean_size": 6.2}}}, {"quantity": "the reaction energy, in eV", "methods_and_checks": [{"for": ["Cl", "F"], "about": "Plane-wave PAW DFT, with waves that fade out about a cutoff of 510 eV and end at 561, the one k-point (¼, ¼, ¼) and 0.01 eV of Gaussian smearing. A learned potential proposed each route, and r²SCAN and HSE06 each relaxed its ends and its elastic band, unless a member's note says otherwise. The other hybrids are single points on HSE06's path, and the other functionals on r²SCAN's. Each member has its own lowest route, so the partner atoms can differ, as well as what the series changes. A route has a start and an end. Each is this route's own local minimum, with the reactants or the products side by side, and their lowest form can lie well under it. A site alone was relaxed once from the clean stack's structure, with no search for lower forms. Against 10 measured activation energies of H₂'s reaction with dangling bonds and of the H's loss, with zero-point terms, HSE06 was 0.35 eV off on average (16% of their size). That missed our marks, but beat predicting no change between like cases. The others' mean misses were: HISS 0.36 eV (17%), r²SCAN 0.39 eV (18%). At the Si and Ge of a channel, its barriers counted from H₂ in the gas were on average 0.33 eV too low (21%), and its energies to free an H atom 0.48 eV too high (18%). Some of the measured barriers count from H₂ dissolved in the oxide, which could move that first error by 0.1 eV (6%) either way. Those are all in Si, SiGe, SiC or SiO₂, and no other material's, passivant's or step's energy was checked."}, {"for": ["H"], "about": "Plane-wave PAW DFT, with waves that fade out about a cutoff of 510 eV and end at 561, the one k-point (¼, ¼, ¼) and 0.01 eV of Gaussian smearing. A learned potential proposed each route, and r²SCAN and HSE06 each relaxed its ends and its elastic band, unless a member's note says otherwise. The other hybrids are single points on HSE06's path, and the other functionals on r²SCAN's. Each member has its own lowest route, so the partner atoms can differ, as well as what the series changes. A route has a start and an end. Each is this route's own local minimum, with the reactants or the products side by side, and their lowest form can lie well under it. Against 10 measured activation energies of H₂'s reaction with dangling bonds and of the H's loss, with zero-point terms, HSE06 was 0.35 eV off on average (16% of their size). That missed our marks, but beat predicting no change between like cases. The others' mean misses were: HISS 0.36 eV (17%), r²SCAN 0.39 eV (18%). At the Si and Ge of a channel, its barriers counted from H₂ in the gas were on average 0.33 eV too low (21%), and its energies to free an H atom 0.48 eV too high (18%). Some of the measured barriers count from H₂ dissolved in the oxide, which could move that first error by 0.1 eV (6%) either way. Those are all in Si, SiGe, SiC or SiO₂, and no other material's, passivant's or step's energy was checked."}], "members": [{"member": "Cl", "note": "In HSE06 and r²SCAN the program warned that an end may lie above its minimum, which would make the barrier from it too low. In HSE06 the path dips at least 0.16 eV under its start on that side of the top, so the barrier from that dip is higher.", "HSE06": 0.53, "HISS": 0.45, "r²SCAN": 0.47, "r²SCAN+rVV10": 0.47, "RPBE": 0.75}, {"member": "F", "HSE06": 0.5, "HISS": 0.55, "r²SCAN": 0.55, "r²SCAN+rVV10": 0.54, "RPBE": 0.51}, {"member": "H", "note": "In HSE06 and r²SCAN an atom over 5 Å away moves by over 0.4 Å between the ends, so the energies may include a change in the stack itself.", "HSE06": -1.2, "HISS": -1.27, "r²SCAN": -1.25, "r²SCAN+rVV10": -1.23, "RPBE": -1.18}], "agreement": {"margin": 0.05, "all methods": {"on_each_member's_sign": {"agree": 3, "disagree": 0}, "on_each_pair's_order": {"agree": 2, "disagree": 1}}, "HISS against HSE06": {"on_each_member's_sign": {"agree": 3, "disagree": 0}, "on_each_pair's_order": {"agree": 2, "disagree": 0, "too_close_to_tell": 1}, "mean_difference": -0.0333, "mean_absolute_difference_as_percent_of_the_mean_size": 9.0, "mean_absolute_difference_in_changes_between_members_as_percent_of_their_mean_size": 7.5}, "r²SCAN against HSE06": {"on_each_member's_sign": {"agree": 3, "disagree": 0}, "on_each_pair's_order": {"agree": 2, "disagree": 0, "too_close_to_tell": 1}, "mean_difference": -0.02, "mean_absolute_difference_as_percent_of_the_mean_size": 7.2, "mean_absolute_difference_in_changes_between_members_as_percent_of_their_mean_size": 6.4}, "r²SCAN+rVV10 against HSE06": {"on_each_member's_sign": {"agree": 3, "disagree": 0}, "on_each_pair's_order": {"agree": 2, "disagree": 0, "too_close_to_tell": 1}, "mean_difference": -0.0167, "mean_absolute_difference_as_percent_of_the_mean_size": 5.8, "mean_absolute_difference_in_changes_between_members_as_percent_of_their_mean_size": 5.8}, "RPBE against HSE06": {"on_each_member's_sign": {"agree": 3, "disagree": 0}, "on_each_pair's_order": {"agree": 2, "disagree": 0, "too_close_to_tell": 1}, "mean_difference": 0.0833, "mean_absolute_difference_as_percent_of_the_mean_size": 11.2, "mean_absolute_difference_in_changes_between_members_as_percent_of_their_mean_size": 12.1}}}, {"quantity": "the top's height over the separated reactants, with the site neutral, any molecule in the gas and any carrier at the band edge of Si₀.₇₅Ge₀.₂₅, in eV", "methods_and_checks": [{"for": ["Cl", "F"], "about": "Plane-wave PAW DFT, with waves that fade out about a cutoff of 510 eV and end at 561, the one k-point (¼, ¼, ¼) and 0.01 eV of Gaussian smearing. A learned potential proposed each route, and r²SCAN and HSE06 each relaxed its ends and its elastic band, unless a member's note says otherwise. The other hybrids are single points on HSE06's path, and the other functionals on r²SCAN's. Each member has its own lowest route, so the partner atoms can differ, as well as what the series changes. A route has a start and an end. Each is this route's own local minimum, with the reactants or the products side by side, and their lowest form can lie well under it. A site alone was relaxed once from the clean stack's structure, with no search for lower forms. Against 10 measured activation energies of H₂'s reaction with dangling bonds and of the H's loss, with zero-point terms, HSE06 was 0.35 eV off on average (16% of their size). That missed our marks, but beat predicting no change between like cases. The others' mean misses were: HISS 0.36 eV (17%), r²SCAN 0.39 eV (18%). At the Si and Ge of a channel, its barriers counted from H₂ in the gas were on average 0.33 eV too low (21%), and its energies to free an H atom 0.48 eV too high (18%). Some of the measured barriers count from H₂ dissolved in the oxide, which could move that first error by 0.1 eV (6%) either way. Those are all in Si, SiGe, SiC or SiO₂, and no other material's, passivant's or step's energy was checked."}, {"for": ["H"], "about": "Plane-wave PAW DFT, with waves that fade out about a cutoff of 510 eV and end at 561, the one k-point (¼, ¼, ¼) and 0.01 eV of Gaussian smearing. A learned potential proposed each route, and r²SCAN and HSE06 each relaxed its ends and its elastic band, unless a member's note says otherwise. The other hybrids are single points on HSE06's path, and the other functionals on r²SCAN's. Each member has its own lowest route, so the partner atoms can differ, as well as what the series changes. A route has a start and an end. Each is this route's own local minimum, with the reactants or the products side by side, and their lowest form can lie well under it. Against 10 measured activation energies of H₂'s reaction with dangling bonds and of the H's loss, with zero-point terms, HSE06 was 0.35 eV off on average (16% of their size). That missed our marks, but beat predicting no change between like cases. The others' mean misses were: HISS 0.36 eV (17%), r²SCAN 0.39 eV (18%). At the Si and Ge of a channel, its barriers counted from H₂ in the gas were on average 0.33 eV too low (21%), and its energies to free an H atom 0.48 eV too high (18%). Some of the measured barriers count from H₂ dissolved in the oxide, which could move that first error by 0.1 eV (6%) either way. Those are all in Si, SiGe, SiC or SiO₂, and no other material's, passivant's or step's energy was checked."}], "members": [{"member": "Cl", "note": "In HSE06 and r²SCAN the program warned that an end may lie above its minimum, which would make the barrier from it too low. In HSE06 the path dips at least 0.16 eV under its start on that side of the top, so the barrier from that dip is higher.", "HSE06": 1.08, "HISS": 1.0, "r²SCAN": 0.85, "r²SCAN+rVV10": 0.62, "RPBE": 1.69}, {"member": "F", "HSE06": 1.68, "HISS": 1.71, "r²SCAN": 1.44, "r²SCAN+rVV10": 1.22, "RPBE": 2.18}, {"member": "H", "note": "In HSE06 and r²SCAN an atom over 5 Å away moves by over 0.4 Å between the ends, so the energies may include a change in the stack itself.", "HSE06": 1.46, "HISS": 1.51, "r²SCAN": 1.21, "r²SCAN+rVV10": 0.99, "RPBE": 1.89}], "agreement": {"margin": 0.05, "all methods": {"on_each_member's_sign": {"agree": 3, "disagree": 0}, "on_each_pair's_order": {"agree": 3, "disagree": 0}}, "HISS against HSE06": {"on_each_member's_sign": {"agree": 3, "disagree": 0}, "on_each_pair's_order": {"agree": 3, "disagree": 0}, "mean_difference": 0.0, "mean_absolute_difference_as_percent_of_the_mean_size": 3.8, "mean_absolute_difference_in_changes_between_members_as_percent_of_their_mean_size": 21.7}, "r²SCAN against HSE06": {"on_each_member's_sign": {"agree": 3, "disagree": 0}, "on_each_pair's_order": {"agree": 3, "disagree": 0}, "mean_difference": -0.24, "mean_absolute_difference_as_percent_of_the_mean_size": 17.1, "mean_absolute_difference_in_changes_between_members_as_percent_of_their_mean_size": 3.3}, "r²SCAN+rVV10 against HSE06": {"on_each_member's_sign": {"agree": 3, "disagree": 0}, "on_each_pair's_order": {"agree": 3, "disagree": 0}, "mean_difference": -0.463, "mean_absolute_difference_as_percent_of_the_mean_size": 32.9, "mean_absolute_difference_in_changes_between_members_as_percent_of_their_mean_size": 1.7}, "RPBE against HSE06": {"on_each_member's_sign": {"agree": 3, "disagree": 0}, "on_each_pair's_order": {"agree": 3, "disagree": 0}, "mean_difference": 0.513, "mean_absolute_difference_as_percent_of_the_mean_size": 36.5, "mean_absolute_difference_in_changes_between_members_as_percent_of_their_mean_size": 30.0}}}]}